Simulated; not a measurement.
{"formula": "LaYAl2", "space_group": "Fm-3m", "property": "plasma frequency and Fermi velocity", "method": {"name": "r²SCAN", "program": "The DFT code and BoltzTraP2 26.3.1", "known_error": "In our tests on 28 metals, its plasma frequencies missed the measured ones by 13% in the median and were mostly too high, most of all in the magnets Fe and FeSn, at 1.7 and 2.6 times the measured."}, "notes": ["BoltzTraP2 interpolated the bands from 73 irreducible k-points. The sums over the Fermi surface are at 300 K, without spin–orbit coupling. The plasma frequency is Drude's, unscreened. All electrons are taken to have one mean free path λ, which isn't calculated. Correlations that make electrons heavier are left out."], "structure": {"cell": {"a": 7.415}, "sites": [["La", "4a", 0, 0, 0], ["Y", "4b", 0.5, 0.5, 0.5], ["Al", "8c", 0.25, 0.25, 0.25]], "relaxed_in": "r²SCAN", "starting_structure": "a calculated one from the Alexandria database"}, "values": {"plasma_frequency_eV": 3.67, "rms_fermi_velocity_1e5_m_per_s": 6.45, "resistivity_times_mean_free_path_1e-16_ohm_m2": 25.2}, "ground_state": {"method": "r²SCAN", "program": "dft", "energy_above_hull_meV_per_atom": 68, "magnetic_order": "none"}, "notes_on_the_results": {"notes": ["On their own k-mesh, these sums have 0.32 states per eV and atom at the Fermi level."]}, "run_times": {"this_property": ["r²SCAN single point with band energies, 3 runs (4 atoms, 432 k-points): from 8 s (bands at 35 k-points) to 17 s (bands at 320 k-points) on 4 vCPUs (Intel Xeon), summing to 34 s.", "BoltzTraP2, band interpolation and Boltzmann transport, 2 runs (4 atoms): 7 s (2 bands, 73 irreducible k-points) and 8 s (3 bands, 35 irreducible k-points) on 4 vCPUs (AMD EPYC).", "Together these used 3.3 vCPU-minutes."]}}